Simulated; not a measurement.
{"formula": "YAgTeSe", "space_group": "P2_1", "property": "electronic permittivity and Born charges", "method": {"name": "HSE06 perturbation theory, with the ions held, on the structure from r²SCAN+rVV10", "program": "dft", "known_error": "In our tests of HSE06 on 19 crystals without moments, the electronic permittivity was typically 2% from the measured one, and at worst 35% too low."}, "notes": ["The indices and the reflectance, at normal incidence, hold well below the gap and above the vibrations, and the polarisability is by Clausius and Mossotti's relation. A single permittivity is a mean over directions, and the single index and the reflectance follow from the mean electronic permittivity. The principal indices are listed lowest first, and the birefringence is their spread.", "Tensors have x along a and y in the plane of a and b, and a Born tensor is that of the atom at its site's listed position, with a row for each direction of the field.", "The structure's stability wasn't tested in HSE06.", "The values leave out spin–orbit coupling.", "The remaining notes are on the crystal's structure and ground state.", "r²SCAN+rVV10 puts Cu's and Ag's filled d levels too high, so such a compound's gap is typically 0.6 to 1.1 eV too narrow, and can close."], "caution": "Some of these results are doubtful; see the notes after them.", "structure": {"cell": {"a": 4.435, "b": 6.944, "c": 6.935, "beta": 91.11}, "sites": [["Ag", "2a", 0.0024, 0, 0.2471], ["Y", "2a", 0.2107, 0.4832, 0.2757], ["Te", "2a", 0.2921, 0.1963, 0.9476], ["Se", "2a", 0.2717, 0.7889, 0.546]], "relaxed_in": "r²SCAN+rVV10", "starting_structure": "a calculated one from the Open Quantum Materials Database"}, "values": {"electronic_permittivity": 8.35, "refractive_index": 2.89, "principal_refractive_indices": [2.81, 2.917, 2.94], "birefringence": 0.13, "reflectance_below_the_gap": 0.236, "electronic_polarisability_Å3_per_formula_unit": 18.1, "electronic_permittivity_tensor": [[7.9, 0, 0.01], [0, 8.65, 0], [0.01, 0, 8.51]], "born_charges_e": [{"site": "Ag", "mean": 1.01, "tensor": [[0.78, -0.08, 0.04], [-0.08, 1.12, 0.07], [0.05, -0.09, 1.12]]}, {"site": "Y", "mean": 4.23, "tensor": [[4.35, -0.06, -0.1], [-0.04, 4.16, 0.23], [0, 0.27, 4.18]]}, {"site": "Te", "mean": -2.41, "tensor": [[-2.34, 0.04, 0.06], [0.08, -2.39, -0.9], [0.1, -0.78, -2.48]]}, {"site": "Se", "mean": -2.83, "tensor": [[-2.79, 0.01, 0], [-0.13, -2.89, -0.84], [-0.14, -0.88, -2.82]]}]}, "ground_state": {"method": "r²SCAN+rVV10", "program": "dft", "energy_above_hull_meV_per_atom": 48, "magnetic_order": "none"}, "notes_on_the_results": {"notes": ["Those differ slightly, which adds to the error of any difference between the runs, and can by itself fail a check.", "The field's first k-mesh was too coarse, so HSE06's response is from a finer one.", "Where the gap without exact exchange is narrow or closed, as it is here, HSE06's electronic permittivity can be far off."]}, "run_times": {"this_property": ["HSE06 single point (8 atoms, 40 k-points): 28 s on 16 vCPUs (Intel Xeon).", "HSE06 DFPT permittivity and Born charges with their ground state (8 atoms, 40 k-points): 24 min on 16 vCPUs (Intel Xeon).", "r²SCAN DFPT permittivity and Born charges with their ground state (8 atoms, 40 k-points): 41 s on 16 vCPUs (AMD EPYC).", "r²SCAN DFPT permittivity and Born charges with their ground state (8 atoms, 112 k-points, further k-points of its own for the field's response): 55 s on 16 vCPUs (AMD EPYC).", "HSE06 DFPT permittivity and Born charges with their ground state (8 atoms, 160 k-points, further k-points of its own for the field's response): 7.5 min on 32 vCPUs (Intel Xeon).", "Together these used 11 vCPU-hours."]}}